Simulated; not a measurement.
{"formula": "BaAu4As2", "space_group": "C2/m", "property": "Bader charges", "method": {"name": "r²SCAN+rVV10, with Bader's analysis of the density", "program": "our DFT code", "known_error": "In our tests on over 100 crystals, our DFT code's and VASP's mean charges of an element differed by 0.01 e in the median, and by about 0.3 e at most, in perchlorates, where our DFT code's match a calculation with all the electrons."}, "notes": ["A Bader charge is not an oxidation state: in a salt it's usually smaller, and in an alloy it also counts how the atoms share the space.", "Our own script averages the atoms' charges, and gives any maximum of the density on a bond between two like atoms of a non-metal or metalloid to those atoms.", "Electrons between the atoms, as in an electride, count as an atom's unless the density has a maximum there.", "The values leave out spin–orbit coupling."], "structure": {"cell": {"a": 8.921, "b": 6.656, "c": 6.311, "beta": 116.57}, "sites": [["Ba", "2a", 0, 0, 0], ["Au", "4h", 0, 0.2084, 0.5], ["Au", "4i", 0.2918, 0, 0.7329], ["As", "4i", 0.4169, 0, 0.2061]], "relaxed_in": "r²SCAN+rVV10", "starting_structure": "a calculated one from the Alexandria database"}, "values": {"mean_charges_e": {"Ba": 1.44, "Au": -0.33, "As": -0.07}, "mean_basin_volumes_Å3": {"Ba": 26.7, "Au": 24.2, "As": 22.0}}, "ground_state": {"method": "r²SCAN+rVV10", "program": "our DFT code", "energy_above_hull_meV_per_atom": 130, "magnetic_order": "none"}, "run_times": {"this_property": ["Our DFT code, r²SCAN+rVV10 single point with Bader charges (7 atoms, 540 k-points): 14 s on 16 vCPUs (AMD EPYC)."]}}